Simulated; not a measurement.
{"series": "Co through openings in monolayer 1H-WSe₂", "what_changes": "the opening", "about": "These values are gathered from the members' own records, and the series may have further members that aren't given here. A pair of members is compared in the methods that have both. The methods disagree on it if two put it in opposite orders, each by more than any stated margin, and it's otherwise too close to tell if one is within that margin. Signs are counted likewise. A percentage is null where the mean size is within the margin. Agreement between methods doesn't show that they're right.", "quantities": [{"quantity": "the barrier for one neutral atom to pass through, from where it lands on the upper face (0 where it falls into the opening; a low one can hide a deep trap, as it leaves out the energy to get away), in eV", "methods_and_checks": ["Plane-wave PAW DFT in our DFT code, on a neutral, free-standing sheet. r²SCAN+rVV10 (in TaS₂ and NbS₂, rev-vdW-DF2) relaxed the minima and paths, which the learned potential PET-MAD-S 1.6 proposed, and the other functionals are single points at its structures. The barriers are unchecked, as we found no measured one for a metal's passage through a known opening. Against related measurements, mostly on supported sheets or bulk crystals, r²SCAN+rVV10 missed two of our marks. Taking a top under the free atom's energy plus 0.3 eV as passable, it gave 4 of 5 reported outcomes (3 of them inferred with DFT's help), but not the only one that was blocked, Au at bilayer silica. For K on graphene it gave a binding 46% (0.46 eV) stronger, and a height just over 7% lower, than those on graphite, against marks of 25% and 7%. It met our marks on 6 bond lengths in graphene's holes (1.2% off on average; 4 are EXAFS fits of N-doped carbon powders) and on adatoms' sites and magnetism (5 of 6 right, but not Co's site). The search can miss a lower path or minimum. A second one, with other random starts and twice the effort, moved 5 of 58 random cases' barriers by over 0.1 eV: one down by 0.4 eV (53%), and four up by 8 to 14%. Another learned potential led DFT to a barrier over 0.1 eV lower in 2 of 27 (by 4 to 5%), and to such a deeper minimum in 1 of 28 (by 7% of its binding). Cells about twice as large moved 10 barriers by 0.05 eV on average (1.5% of their mean, but 45% of the smallest), and their binding energies by up to 7%, though the cases that depend most on the k-mesh weren't among them. In 4 cases VASP, on the same structures, differed by up to 0.02 eV in the barrier (at most 8%) and up to 0.13 eV in the binding energy (29% of that one)."], "members": [{"member": "O in place of one Se of the upper face", "note": "In r²SCAN+rVV10 the cell's moment is 3 μB at the upper landing and 1 at the top, so the barrier assumes that the spin changes freely on the way.", "r²SCAN+rVV10": 1.57, "HSE06+rVV10": 2.04, "rev-vdW-DF2": 1.16, "RPBE": 1.48}, {"member": "no defect", "r²SCAN+rVV10": 0.96, "HSE06+rVV10": 1.16, "rev-vdW-DF2": 0.83, "RPBE": 0.94}, {"member": "one Se vacancy in the upper face", "r²SCAN+rVV10": 2.84, "HSE06+rVV10": 3.25, "rev-vdW-DF2": 2.65, "RPBE": 2.68}, {"member": "one W vacancy", "note": "From above the atom relaxes as far as it does from below, so no barrier was found on the way in. What holds it back is the depth of its minimum. In r²SCAN+rVV10 the opening holds the atom 5.6 eV more tightly than the perfect sheet does, so getting away costs more than passing.", "r²SCAN+rVV10": 0.0}, {"member": "two Se vacancies, one in each face and as close as they can be", "r²SCAN+rVV10": 1.48, "HSE06+rVV10": 2.06, "rev-vdW-DF2": 1.29, "RPBE": 1.68}, {"member": "two neighbouring Se vacancies in the upper face", "note": "In r²SCAN+rVV10 the cell's moment is 1 μB at the upper landing and 3 at the top, so the barrier assumes that the spin changes freely on the way.", "r²SCAN+rVV10": 2.9, "HSE06+rVV10": 2.39, "rev-vdW-DF2": 3.27, "RPBE": 2.86}, {"member": "a vacancy of one W and three of its Se neighbours (cut from the upper face)", "note": "A negative barrier means that those single points put the top's structure under the landing's, so that they show no barrier at that structure. In r²SCAN+rVV10 the cell's moment is 1 μB at the upper landing and 3 at the top, so the barrier assumes that the spin changes freely on the way. In r²SCAN+rVV10 the opening holds the atom 3.3 eV more tightly than the perfect sheet does, so getting away costs more than passing.", "r²SCAN+rVV10": 0.2, "HSE06+rVV10": 0.06, "rev-vdW-DF2": 0.24}, {"member": "two neighbouring empty Se columns", "note": "In r²SCAN+rVV10 the cell's moment is 3 μB at the upper landing and 1 at the top, so the barrier assumes that the spin changes freely on the way. In r²SCAN+rVV10 the opening holds the atom 2.4 eV more tightly than the perfect sheet does, so getting away costs more than passing.", "r²SCAN+rVV10": 0.82, "HSE06+rVV10": 1.26, "rev-vdW-DF2": 0.51, "RPBE": 0.76}, {"member": "a vacancy of one W and all its six Se neighbours", "note": "From above the atom relaxes as far as it does from below, so no barrier was found on the way in. What holds it back is the depth of its minimum. In r²SCAN+rVV10 the opening holds the atom 3.5 eV more tightly than the perfect sheet does, so getting away costs more than passing. ", "r²SCAN+rVV10": 0.0}]}, {"quantity": "the atom's binding energy in the deepest minimum that was found at the opening with the sheet's atoms in their places, from the free atom (positive where it binds), in eV", "methods_and_checks": ["Plane-wave PAW DFT in our DFT code, on a neutral, free-standing sheet. r²SCAN+rVV10 (in TaS₂ and NbS₂, rev-vdW-DF2) relaxed the minima and paths, which the learned potential PET-MAD-S 1.6 proposed, and the other functionals are single points at its structures. The barriers are unchecked, as we found no measured one for a metal's passage through a known opening. Against related measurements, mostly on supported sheets or bulk crystals, r²SCAN+rVV10 missed two of our marks. Taking a top under the free atom's energy plus 0.3 eV as passable, it gave 4 of 5 reported outcomes (3 of them inferred with DFT's help), but not the only one that was blocked, Au at bilayer silica. For K on graphene it gave a binding 46% (0.46 eV) stronger, and a height just over 7% lower, than those on graphite, against marks of 25% and 7%. It met our marks on 6 bond lengths in graphene's holes (1.2% off on average; 4 are EXAFS fits of N-doped carbon powders) and on adatoms' sites and magnetism (5 of 6 right, but not Co's site). The search can miss a lower path or minimum. A second one, with other random starts and twice the effort, moved 5 of 58 random cases' barriers by over 0.1 eV: one down by 0.4 eV (53%), and four up by 8 to 14%. Another learned potential led DFT to a barrier over 0.1 eV lower in 2 of 27 (by 4 to 5%), and to such a deeper minimum in 1 of 28 (by 7% of its binding). Cells about twice as large moved 10 barriers by 0.05 eV on average (1.5% of their mean, but 45% of the smallest), and their binding energies by up to 7%, though the cases that depend most on the k-mesh weren't among them. In 4 cases VASP, on the same structures, differed by up to 0.02 eV in the barrier (at most 8%) and up to 0.13 eV in the binding energy (29% of that one)."], "members": [{"member": "O in place of one Se of the upper face", "r²SCAN+rVV10": 1.82, "HSE06+rVV10": 0.81, "rev-vdW-DF2": 2.22, "RPBE": 1.19}, {"member": "no defect", "r²SCAN+rVV10": 1.71, "HSE06+rVV10": 0.79, "rev-vdW-DF2": 2.07, "RPBE": 1.3}, {"member": "one Se vacancy in the upper face", "r²SCAN+rVV10": 3.83, "HSE06+rVV10": 3.23, "rev-vdW-DF2": 4.02, "RPBE": 3.19}, {"member": "one W vacancy", "r²SCAN+rVV10": 7.29, "HSE06+rVV10": 6.47, "rev-vdW-DF2": 7.43, "RPBE": 6.53}, {"member": "two Se vacancies, one in each face and as close as they can be", "r²SCAN+rVV10": 3.37, "HSE06+rVV10": 2.77, "rev-vdW-DF2": 3.6, "RPBE": 2.81}, {"member": "two neighbouring Se vacancies in the upper face", "r²SCAN+rVV10": 4.03, "HSE06+rVV10": 3.21, "rev-vdW-DF2": 4.29, "RPBE": 3.41}, {"member": "a vacancy of one W and three of its Se neighbours (cut from the upper face)", "r²SCAN+rVV10": 4.98, "HSE06+rVV10": 4.0, "rev-vdW-DF2": 5.38, "RPBE": 4.55}, {"member": "two neighbouring empty Se columns", "r²SCAN+rVV10": 4.07, "HSE06+rVV10": 3.45, "rev-vdW-DF2": 4.09, "RPBE": 3.23}, {"member": "a vacancy of one W and all its six Se neighbours", "r²SCAN+rVV10": 5.18, "HSE06+rVV10": 4.58, "rev-vdW-DF2": 4.99, "RPBE": 4.5}], "agreement": {"margin": 0.1, "all methods": {"on_each_member's_sign": {"agree": 9, "disagree": 0}, "on_each_pair's_order": {"agree": 31, "disagree": 3, "too_close_to_tell": 2}}, "HSE06+rVV10 against r²SCAN+rVV10": {"on_each_member's_sign": {"agree": 9, "disagree": 0}, "on_each_pair's_order": {"agree": 33, "disagree": 0, "too_close_to_tell": 3}, "mean_difference": -0.774, "mean_absolute_difference_as_percent_of_the_mean_size": 19.2, "mean_absolute_difference_in_changes_between_members_as_percent_of_their_mean_size": 10.1}, "rev-vdW-DF2 against r²SCAN+rVV10": {"on_each_member's_sign": {"agree": 9, "disagree": 0}, "on_each_pair's_order": {"agree": 33, "disagree": 1, "too_close_to_tell": 2}, "mean_difference": 0.201, "mean_absolute_difference_as_percent_of_the_mean_size": 6.0, "mean_absolute_difference_in_changes_between_members_as_percent_of_their_mean_size": 11.2}, "RPBE against r²SCAN+rVV10": {"on_each_member's_sign": {"agree": 9, "disagree": 0}, "on_each_pair's_order": {"agree": 32, "disagree": 1, "too_close_to_tell": 3}, "mean_difference": -0.619, "mean_absolute_difference_as_percent_of_the_mean_size": 15.4, "mean_absolute_difference_in_changes_between_members_as_percent_of_their_mean_size": 8.3}}}]}